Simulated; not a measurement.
{"formula": "Cs2PuTa3O12", "space_group": "R-3m", "property": "relaxed structure and formation energy", "method": {"name": "r²SCAN+U (U = 1 eV on Pu)", "program": "dft", "known_error": "On 18 oxides and halides of Np and Pu in our tests, each left out of the fit of its elements' energies, it missed measured formation enthalpies by 0.04 eV per atom on average, but, partly against estimated enthalpies, it put some halides 0.05 to 0.27 too low."}, "notes": ["A learned potential took the relaxation's first steps, and DFT finished it. No distortion of lower symmetry was looked for, except any that an order of spins or orbitals brings, so the crystal may be unstable against one.", "The values with spin–orbit coupling rest on a further run, with no atom moved and the spins started along c. All the others leave it out.", "The hull is built from a list of measured and predicted phases of these elements, in the same method. Most of those were relaxed by a learned potential and then loosely by DFT, which in a few left the potential's cell as it was.", "The energies of the metals with a U, and of O₂, F₂ and Cl₂, each have a shift that is fitted to measured formation enthalpies.", "The density takes Pu's mass number as 244.", "A label such as O1 counts that element's sites, in the structure's order.", "The formation energy is relative to bcc Cs, Pu's fitted energy, bcc Ta and O₂'s fitted energy.", "Our list of phases has no other structure of this formula, so none was compared.", "The moments on plutonium are the spins alone, without the orbital moment, which opposes the spin and is usually as large or larger. The real moments on plutonium, and their order, may be quite different, or they may vanish.", "Plutonium has no stable isotope, so this crystal is radioactive.", "Its gap is called direct or indirect in the zone of the magnetic cell, which is twice as large as the crystal's primitive cell and folds its bands.", "The formation energy isn't corrected for spin–orbit coupling.", "In our tests on NpO₂ and PuO₂, the gap in r²SCAN+U was 0.9 to 1.4 eV too narrow (against the measured gaps in McCleskey et al., J. Appl. Phys. 113, 013515, 2013).", "With spin–orbit coupling a gap in r²SCAN+U is usually too narrow, so it needn't be nearer the real one than the gap without.", "r²SCAN+U can choose the wrong magnetic order, or give one to a crystal that really has none."], "caution": "Some of these results are doubtful; see the notes after them.", "values": {"formation_energy_eV_per_atom": -2.861, "energy_above_hull_meV_per_atom": 36, "band_gap_eV": 1.43, "gap_is_direct": false, "least_direct_gap_eV": 1.55, "density_g_per_cm3": 6.99, "volume_Å3_per_atom": 16.43, "magnetic_order": "antiferromagnetic", "kind_of_order_is_decided_in_this_method": true, "net_moment_μB_per_formula_unit": 0.0, "band_gap_with_spin_orbit_eV": 1.33, "dimensions_of_bonding": 3, "is_polar": false, "nearest_neighbours_Å": {"Ta–O": 1.96, "Pu–O": 2.0, "Cs–O": 3.24}, "neighbours": {"Cs": "15 O at 3.24 to 3.74 Å [3 more O at 4.04 Å]", "Pu": "6 O at 2.00 Å [PuO₆ octahedron]", "Ta": "6 O (4 at 1.96 and 2 at 2.03 Å) [TaO₆ octahedron]", "O1": "2 Ta at 1.96 Å (142° apart) and 2 Cs at 3.24 and 3.67 Å", "O2": "1 Pu at 2.00 Å, 1 Ta at 2.03 Å and 3 Cs (1 at 3.38 and 2 at 3.74 Å)"}, "shortest_distances_of_other_pairs_Å": {"Ta–Ta": 3.7, "Pu–Ta": 3.78}, "lowest_mixture_of_other_formulas": [{"formula": "Cs3Ta5O14", "space_group": "Pbam", "share_of_atoms": 0.733, "formation_energy_eV_per_atom": -3.08, "structure_is_from": "the Materials Project"}, {"formula": "PuO2", "space_group": "Fm-3m", "share_of_atoms": 0.133, "formation_energy_eV_per_atom": -3.613, "structure_is_from": "the Materials Project"}, {"formula": "CsPuO4", "space_group": "P2_1/c", "share_of_atoms": 0.067, "formation_energy_eV_per_atom": -2.352, "structure_is_by_analogy": true}, {"formula": "O2", "share_of_atoms": 0.067}], "energy_above_that_mixture_meV_per_atom": 36}, "structure": {"cell": {"a": 7.407, "c": 18.671}, "sites": [["Cs", "6c", 0, 0, 0.3843], ["Pu", "3a", 0, 0, 0], ["Ta", "9d", 0.5, 0, 0.5], ["O", "18h", 0.1244, 0.8756, 0.1852], ["O", "18h", 0.1273, 0.8727, 0.9384]], "relaxed_in": "r²SCAN+U (U = 1 eV on Pu)", "before_relaxation": {"source": "a calculated one from the Alexandria database", "space_group": "R-3m", "cell": {"a": 7.484, "c": 18.887}, "sites": [["Cs", "6c", 0, 0, 0.3845], ["Pu", "3a", 0, 0, 0], ["Ta", "9d", 0.5, 0, 0.5], ["O", "18h", 0.1242, 0.8758, 0.185], ["O", "18h", 0.1267, 0.8733, 0.938]]}}, "notes_on_the_results": {"notes": ["Through its 6 O, Pu shares corners with 6 Ta. Through its 6 O, Ta shares corners with 2 Pu and 4 Ta (Ta–O–Ta 142°). That count leaves out Cs.", "Occupations of the f shells' natural orbitals, out of 1 for each spin, with U = 1 eV on Pu: Pu, majority 0.99, 0.50 × 2, 0.46, 0.24 × 3 and minority 0.35 × 2, 0.31, 0.21, 0.20 × 2, 0.00. These 5f orbitals are found without spin–orbit coupling, which would mix them, so the real states are combinations of them.", "The electrons with a U may settle in several states, and this is the lowest that a search found in this cell.", "Its band edges weren't searched for again with spin–orbit coupling, so its gap with that may be too wide."]}, "run_times": {"relaxation_and_ground_state": ["The learned potential PET-OMat, first guess at the structure, which DFT may not use (18 atoms): 6 s on 4 vCPUs (AMD EPYC).", "r²SCAN+U single point, 8 runs: from 11 s (18 atoms, 3×3×3 k-mesh, light settings) to 50 s (18 atoms, 4×4×4 k-mesh, spin-polarised, light settings) on 4 vCPUs (Intel Xeon), summing to 4.3 min.", "r²SCAN+U single point, 7 runs (spin-polarised): from 9 s (36 atoms, 25 k-points, light settings) to 28 s (36 atoms, 64 k-points) on 16 vCPUs, summing to 2.4 min.", "r²SCAN+U search for the lowest filling of the orbitals, 2 runs (spin-polarised, light settings): 28 s (36 atoms, 4 k-points) and 2.0 min (18 atoms, 2×2×2 k-mesh) on 4 vCPUs (Intel Xeon).", "r²SCAN+U relaxation (18 atoms, 3×3×3 k-mesh, spin-polarised, 5 steps): 19 s on 16 vCPUs (AMD EPYC).", "r²SCAN+U single point with band energies, 3 runs (36 atoms, spin-polarised): from 29 s (16 k-points, bands at 9 k-points) to 59 s (64 k-points, bands at 27 k-points) on 16 vCPUs (Intel Xeon), summing to 2.2 min.", "r²SCAN+U+SOC single point with band energies (36 atoms, 16 k-points, bands at 9 k-points): 3.9 min on 16 vCPUs (Intel Xeon).", "Together these used 2.8 vCPU-hours."]}}